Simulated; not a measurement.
{"formula": "Nb2O5", "space_group": "P1", "property": "point defect", "of": {"defect": "Mo on Nb's site", "site": ["Nb", "1a", 0.7101, 0.4674, 0.0036]}, "method": {"name": "HSE06 supercell at one k-point, with the atoms held where r²SCAN left them after a search in PBEsol, and corrected for its size", "program": "VASP 6.6.1, with our DFT code for the band gap and the permittivities, and pydefect 0.10.1 for the correction"}, "notes": ["Only the nearest neighbours are listed, so longer bonds may be left out.", "In such a compound of Nb, HSE06's gap may be too wide as well as too narrow, and the levels' depths err with it.", "The remaining notes are on the crystal's structure and ground state.", "The gap in r²SCAN is typically 20 to 30% too narrow, by our tests."], "caution": "Some of these results are doubtful; see the notes after them.", "values": {"host_band_gap_eV": 3.05, "stable_charges": [1, 0], "further_charges_may_be_stable": true, "transition_levels": [{"charges": "+1/0", "above_valence_band_eV": 2.73, "below_conduction_band_eV": 0.32}]}, "structure": {"cell": {"a": 3.809, "b": 14.487, "c": 15.202, "alpha": 104.89, "beta": 97.24, "gamma": 97.51}, "sites": [["Nb", "1a", 0, 0, 0], ["Nb", "1a", 0.008, 0.8072, 0.262], ["Nb", "1a", 0.0754, 0.6235, 0.5349], ["Nb", "1a", 0.1689, 0.0757, 0.2613], ["Nb", "1a", 0.2097, 0.8895, 0.5351], ["Nb", "1a", 0.3432, 0.1587, 0.5313], ["Nb", "1a", 0.423, 0.1159, 0.7341], ["Nb", "1a", 0.5553, 0.3851, 0.7303], ["Nb", "1a", 0.6019, 0.1988, 0.0042], ["Nb", "1a", 0.688, 0.651, 0.7304], ["Nb", "1a", 0.7101, 0.4674, 0.0036], ["Nb", "1a", 0.768, 0.2745, 0.2655], ["Nb", "1a", 0.8255, 0.9214, 0.733], ["Nb", "1a", 0.8357, 0.7285, -0.0005], ["Nb", "1a", 0.928, 0.5461, 0.266], ["Nb", "1a", 0.9405, 0.3532, 0.5325], ["O", "1a", 0.0117, 0.481, 0.5476], ["O", "1a", 0.0267, 0.3696, 0.6881], ["O", "1a", 0.0755, 0.1592, 0.9925], ["O", "1a", 0.0913, 0.0523, 0.1314], ["O", "1a", 0.1092, 0.9524, 0.2643], ["O", "1a", 0.1387, 0.871, 0.4155], ["O", "1a", 0.1511, 0.7612, 0.5462], ["O", "1a", 0.1703, 0.6519, 0.6942], ["O", "1a", 0.2131, 0.4517, 0.9858], ["O", "1a", 0.2555, 0.2392, 0.2746], ["O", "1a", 0.2619, 0.1178, 0.4089], ["O", "1a", 0.3082, 0.0476, 0.5731], ["O", "1a", 0.3274, 0.9517, 0.7067], ["O", "1a", 0.3563, 0.7397, 0.9881], ["O", "1a", 0.4061, 0.5345, 0.2771], ["O", "1a", 0.4386, 0.3228, 0.5587], ["O", "1a", 0.4579, 0.227, 0.6925], ["O", "1a", 0.5049, 0.1567, 0.8565], ["O", "1a", 0.5127, 0.0353, 0.9908], ["O", "1a", 0.5456, 0.8228, 0.2799], ["O", "1a", 0.5936, 0.6226, 0.571], ["O", "1a", 0.614, 0.5133, 0.7192], ["O", "1a", 0.6228, 0.4037, 0.85], ["O", "1a", 0.6622, 0.3221, 1.0011], ["O", "1a", 0.677, 0.2222, 0.134], ["O", "1a", 0.6936, 0.1153, 0.273], ["O", "1a", 0.7388, 0.905, 0.5773], ["O", "1a", 0.7534, 0.7935, 0.7177], ["O", "1a", 0.7692, 0.695, 0.8523], ["O", "1a", 0.7851, 0.5934, 0.9846], ["O", "1a", 0.8139, 0.5069, 0.1333], ["O", "1a", 0.8325, 0.3995, 0.2702], ["O", "1a", 0.8555, 0.3051, 0.4093], ["O", "1a", 0.869, 0.1975, 0.5442], ["O", "1a", 0.8972, 0.0771, 0.7213], ["O", "1a", 0.9118, 0.9694, 0.8561], ["O", "1a", 0.9329, 0.8749, 0.9952], ["O", "1a", 0.9397, 0.7677, 0.1322], ["O", "1a", 0.9814, 0.6812, 0.2809], ["O", "1a", 0.9927, 0.5796, 0.4129]], "relaxed_in": "r²SCAN", "starting_structure": "a calculated one from the Materials Project"}, "ground_state": {"method": "r²SCAN", "program": "our DFT code", "energy_above_hull_meV_per_atom": 0, "magnetic_order": "none"}, "notes_on_the_results": {"notes": ["Charges from +1 to −1 were calculated, in a supercell of 168 atoms whose images lie 11.4 Å apart. There, at one mean-value k-point, away from Γ, VASP relaxed twelve defect structures with PBEsol, and then, with r²SCAN, the best at each charge that the defect held. A relaxation stops, often at its first step in the second functional, once it is predicted to gain under 4 meV more in the first or 8 meV in the second, and that gain is counted. One that runs out of steps may have up to 50 meV left. The size correction (after Kumagai and Oba) uses a static permittivity of 25 to 42 by axis. Of three sites it is on the one that is lowest at a charge of +1, by 0.27 and 0.63 eV in PBEsol. Its other charges were started only there, and on another site its levels may differ. Of the 16 sites that Nb has, only three were calculated.", "VASP then ran HSE06 on two of the defect's structures and on the perfect cell, with the atoms held. Those are the states that were stable in r²SCAN or might become so, with any other spin that lay lowest in PBEsol but that neither of the two could hold, and the hybrid hasn't tested any other charge. The valence-band top is the perfect cell's highest level, moved by r²SCAN's step from its k-point to the true top, and the gap of 3.0 eV is HSE06's by our DFT code.", "As the Fermi level rises through the gap, the defect's charge goes from +1 to 0. (+1/0) lies 2.73 eV above the valence-band top and 0.32 eV below the conduction-band bottom. No negative state was found to be stable in the gap (but no starting structure put a second electron into the first one's distortion).", "Counting from the valence-band top, the study from r²SCAN's energies, in the same gap, has (+1/0) at 2.74 eV. That study's energy at a charge of 0 isn't plain r²SCAN's, whose self-interaction tends to spread a carrier. The trapped electron's energy is taken from its orbital, as calculated in the same structure without that carrier.", "At a charge of +1, it has 6 O at 1.77 to 2.24 Å, where Nb had 6 O at 1.85 to 2.24 Å. At a charge of 0, with one unpaired electron and 63% of the atoms' spin on one Mo, it has 6 O at 1.78 to 2.17 Å, where Nb had 6 O at 1.85 to 2.24 Å.", "At a charge of +1, HSE06 leaves a force of 0.7 eV/Å, net of any in the perfect cell, on an atom, so that state might gain up to some tenths of an eV by relaxing. With self-interaction taken out, the study in r²SCAN traps an electron 0.31 eV from the conduction-band bottom, at a charge of 0. Methods can differ by half an eV or more on such a carrier, even on one structure.", "Where Mo has a partly filled d or f shell, its levels are less sure, since its structures and spins come from semilocal functionals, and a hybrid too can misplace such a shell. At a charge of −1 the extra electrons spread widely from each of the search's usual starting structures that settled in PBEsol, whose conduction band lies too low. So four distorted starting structures were relaxed again at a k-point where that band lies 0.38 eV higher. None gave a settled structure with those electrons localised in the gap. A DX centre isn't ruled out.", "Another form of this crystal is 4 meV per atom lower, so this one may be unstable to a distortion that this supercell can't hold."], "on_the_method": {"known_error": "Twenty donors' levels were 0.13 eV from measured ones on average, but the eight deeper than 0.1 eV were 0.3 off and the worst 1.2."}}, "run_times": {"this_property": ["Our DFT code, r²SCAN single point, 2 runs (56 atoms): 33 s (16 k-points) and 87 s (56 k-points) on 16 vCPUs (Intel Xeon).", "Our DFT code, HSE06 single point with band energies (56 atoms, 10 k-points, bands at 3 k-points): 11 min on 32 vCPUs (Intel Xeon).", "Our DFT code, r²SCAN single point with band energies (56 atoms, 24 k-points, bands at 4 k-points): 13 s on 16 vCPUs (AMD EPYC).", "Our DFT code, r²SCAN DFPT Γ-point phonons, permittivity and Born charges with their ground state (56 atoms, 24 k-points, further k-points of its own for the field's response): 20 min on 16 vCPUs (AMD EPYC).", "pydefect, finite-size charge corrections, 18 runs: 2 to 13 s each on 4 vCPUs, summing to 84 s.", "Its runs, timed or not, include those on the perfect crystal, and the semilocal search for the defect's structures."]}}